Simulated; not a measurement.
{"formula": "AgCd2AlTe4", "space_group": "I-42m", "property": "point defect", "of": {"defect": "Si on Al's site"}, "method": {"name": "HSE06 supercell at one k-point, with the atoms held where r²SCAN+rVV10 left them after a search in PBEsol, and corrected for its size", "program": "VASP 6.6.1, with our DFT code for the band gap and the permittivities, and pydefect 0.10.1 for the correction", "known_error": "Twenty donors' levels were 0.13 eV from measured ones on average, but the eight deeper than 0.1 eV were 0.3 off and the worst 1.2."}, "notes": ["Charges from +1 to −1 were calculated, in a supercell of 48 atoms whose images lie 11.9 Å apart. There, at one mean-value k-point, away from Γ, VASP relaxed ten defect structures with PBEsol, and then, with r²SCAN+rVV10, the best at each charge that the defect held. A relaxation stops, often at its first step in the second functional, once it is predicted to gain under 4 meV more in the first or 8 meV in the second, and that gain is counted. One that runs out of steps may have up to 50 meV left. The size correction (after Kumagai and Oba) uses a static permittivity of 9.9 to 10.2 by axis.", "Only the nearest neighbours are listed, so longer bonds may be left out.", "The remaining notes are on the crystal's structure and ground state.", "r²SCAN+rVV10 puts Cu's and Ag's filled d levels too high, so such a compound's gap is typically 0.6 to 1.1 eV too narrow, and can close.", "With spin–orbit coupling a gap in r²SCAN+rVV10 is usually too narrow, so it needn't be nearer the real one than the gap without."], "caution": "Some of these results are doubtful; see the notes after them.", "structure": {"cell": {"a": 6.43, "c": 12.526}, "sites": [["Ag", "2a", 0, 0, 0], ["Cd", "4d", 0, 0.5, 0.25], ["Al", "2b", 0, 0, 0.5], ["Te", "8i", 0.2391, 0.2391, 0.3825]], "relaxed_in": "r²SCAN+rVV10", "starting_structure": "a calculated one, made by putting other elements into a structure from the Materials Project or the Crystallography Open Database and relaxing it with the learned potential PET-OMat"}, "values": {"host_band_gap_eV": 1.82, "stable_charges": [1, 0, -1], "transition_levels": [{"charges": "+1/0", "above_valence_band_eV": 1.6, "below_conduction_band_eV": 0.22}, {"charges": "0/-1", "above_valence_band_eV": 1.63, "below_conduction_band_eV": 0.19}]}, "ground_state": {"method": "r²SCAN+rVV10", "program": "our DFT code", "energy_above_hull_meV_per_atom": 1, "magnetic_order": "none"}, "notes_on_the_results": {"notes": ["VASP then ran HSE06 on three of the defect's structures and on the perfect cell, with the atoms held. Those are the states that were stable in r²SCAN or might become so, and the hybrid hasn't tested any other charge. The valence-band top is the perfect cell's highest level, moved by r²SCAN's step from its k-point to the true top, and the gap of 1.8 eV is HSE06's by our DFT code. These values leave out spin–orbit coupling, which narrows the ground state's gap by 0.20 eV.", "As the Fermi level rises through the gap, the defect's charge goes from +1 to 0, then −1. (+1/0) lies 1.60 eV above the valence-band top and 0.22 eV below the conduction-band bottom. (0/−1) lies 1.63 eV above the valence-band top and 0.19 eV below the conduction-band bottom.", "Counting from the valence-band top, the study from r²SCAN+rVV10's energies, in the same gap, has (+1/0) at 1.50 eV; (0/−1) at 1.50 eV.", "At a charge of +1, it has 4 Te at 2.55 Å, where Al had 4 Te at 2.63 Å. At a charge of 0, with one unpaired electron and 81% of the atoms' spin on one Si and four Te, it has 4 Te at 2.65 Å, where Al had 4 Te at 2.63 Å. At a charge of −1, it has 3 Te at 2.67 Å, 2 Cd at 3.17 to 3.23 Å and 1 Ag at 3.19 Å, where Al had 4 Te at 2.63 Å (of which 1 Te is now 4.25 Å away), and lies 1.9 Å off the site.", "The charge 0 is stable by only 0.01 eV, which is within this method's error, so it may not be stable at all."]}, "run_times": {"this_property": ["Our DFT code, r²SCAN single point, 2 runs (8 atoms): 5 s (32 k-points) and 8 s (147 k-points) on 4 vCPUs.", "Our DFT code, r²SCAN single point with band energies, 3 runs (8 atoms): from 6 s (32 k-points, bands at 3 k-points) to 9 s (75 k-points, bands at 4 k-points) on 4 vCPUs, summing to 24 s.", "Our DFT code, HSE06 single point with band energies (8 atoms, 75 k-points, bands at 1 k-point): 62 s on 16 vCPUs (AMD EPYC).", "Our DFT code, r²SCAN DFPT Γ-point phonons, permittivity and Born charges with their ground state (8 atoms, 5×5×5 k-mesh, further k-points of its own for the field's response): 63 s on 16 vCPUs (AMD EPYC).", "pydefect, finite-size charge corrections, 17 runs: 2 to 3 s each on 4 vCPUs, summing to 39 s.", "Its runs, timed or not, include those on the perfect crystal, and the semilocal search for the defect's structures."]}}